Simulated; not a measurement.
{"formula": "CsAuSiSe3", "space_group": "C2/m", "property": "electric field gradients and quadrupole couplings", "method": {"name": "r²SCAN+rVV10", "program": "dft", "known_error": "These runs use's own PAW data, which differ from the ground state's."}, "notes": ["The gradients are for atoms at rest. Vzz is the tensor's principal value of largest size. A coupling is the size of eQVzz/h, for the isotope's tabulated quadrupole moment Q (Stone, IAEA, INDC(NDS)-0833, 2021). A site's number counts its element's sites in the structure's order.", "Spin–orbit coupling is left out, which can move the gradients at and beside Au. In our tests it moved some heavy elements' by next to nothing, and Bi's in Bi₂Se₃ by over half.", "The remaining notes are on the crystal's structure and ground state.", "The gap in r²SCAN+rVV10 is typically 20 to 30% too narrow, by our tests."], "caution": "Some of these results are doubtful; see the notes after them.", "values": {"sites": {"Cs": {"Vzz_1e21_V_per_m2": 8.16, "asymmetry": 0.1, "isotope": "133Cs", "quadrupole_coupling_size_MHz": 0.677, "highest_NQR_line_MHz": 0.145}, "Au": {"Vzz_1e21_V_per_m2": -52.3, "asymmetry": 0.06, "Vzz_axis": "towards a neighbouring Se", "isotope": "197Au", "quadrupole_coupling_size_MHz": 692, "highest_NQR_line_MHz": 346}, "Si": {"Vzz_1e21_V_per_m2": -2.46, "asymmetry": 0.87}, "Se1": {"Vzz_1e21_V_per_m2": -32.7, "asymmetry": 0.3}, "Se2": {"Vzz_1e21_V_per_m2": -29.3, "asymmetry": 0.56}}}, "structure": {"cell": {"a": 13.386, "b": 7.52, "c": 7.963, "beta": 110.69}, "sites": [["Cs", "4i", 0.149, 0, 0.7533], ["Au", "4g", 0, 0.2506, 0], ["Si", "4i", 0.4318, 0, 0.616], ["Se", "4i", 0.3846, 0, 0.3054], ["Se", "8j", 0.1261, 0.2427, 0.3049]], "relaxed_in": "r²SCAN+rVV10", "starting_structure": "a guess, made by putting other elements into another crystal's structure, and relaxing or resizing it with learned potentials"}, "ground_state": {"method": "r²SCAN+rVV10", "program": "dft", "energy_above_hull_meV_per_atom": 8, "magnetic_order": "none"}, "notes_on_the_results": {"notes": ["By Löwdin's projections in the DFT code, Au's d orbitals hold 9.71 electrons, and dxy + dx²−y² − (dxz + dyz)/2 − dz² is +0.21, with z along the axis of Vzz. These counts move charge from anions to cations, so they compare only between sites with like neighbours, and to about 0.03 electron. A positive imbalance makes Vzz more positive, but uneven p orbitals, which aren't counted, often outweigh it.", "The gradient at Au is less sure than the known error says. Those of linear gold(I) were 11 to 38% too small, and those of square-planar gold(III) up to 1.9 mm/s off, most of all where the measured one is near zero.", "Where the asymmetry is near 1, Vzz's sign and axis say little."]}, "run_times": {"this_property": ["r²SCAN+rVV10 single point with electric field gradients (12 atoms, 100 k-points): 58 s on 4 vCPUs (Intel Xeon).", "r²SCAN+rVV10 single point (12 atoms, 100 k-points): 15 s on 16 vCPUs (Intel Xeon).", "Together these used 7.9 vCPU-minutes."]}}